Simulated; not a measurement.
{"material": "amorphous ZrO₂", "defect": "Rh in place of Zr", "method": "These results are calculated by density functional theory, in the hybrid HSE06 unless a key names another functional. The film is modelled by 6 periodic cells, with no surface, which were chosen from 12 for a low energy and a wide gap. First the learned potential PET-MAD-S 1.6 quenched them from the melt at about 70 K/ps, with springs to keep hot anions from pairing. r²SCAN then aged each by keeping whichever of over 100 local disturbances lowered it, and r²SCAN+rVV10 relaxed it to zero stress. Plain r²SCAN then relaxed its atoms once more. Each site is a random Zr atom of a cell. The film only relaxes about the defect, and isn't melted or annealed with it, so an impurity that was there during growth may be bonded otherwise. Our plane-wave PAW DFT code relaxed each charge at fixed volume and spin, first in r²SCAN (500 eV) from distorted starts and from the neighbouring charges' structures, and then in HSE06 (450 eV) from the best of those, at Γ. Spin–orbit coupling and zero-point motion are left out. Charged cells have Kumagai and Oba's correction, and vertical levels that of Gake et al., both in our own code, with the film's dielectric constants from perturbation theory in r²SCAN, at Γ in one to three of its cells.", "known_error": "In our tests, mostly on vacancies, H and main-group guests in oxides and nitrides, a site's thermodynamic level in HSE06 moved by 0.05 eV in VASP at the same structures (root mean square), by 0.2 in a cell four times as large, and by 0.2 with 60% more starts, which moved a mean of six sites by 0.1. Most hardly moved, and a few by 1 eV or more. Those starts moved HSE06's vertical levels by 0.4 eV, and formation energies in both HSE06 and r²SCAN by 0.2, apart from two sites in Si₃N₄. Where we compared them, HSE06's gaps of such cells lay from about 1.5 eV under measured ones (SiO₂ and AlN) to about 1 over (Nb₂O₅), so whether a level near an edge is in a real film's gap isn't settled.", "check_against_measurements": "In HSE06, eleven vertical levels in amorphous oxides were 0.9 eV from measured absorption, photoemission and detrapping energies (root mean square), which misses our bar of 0.6, though an absorption also has the attraction that these leave out. The error in a change was 1.2 eV, against 2.1 for predicting none. HSE06's thermodynamic levels in two silicate glasses failed against redox potentials in melts: under 80% of pairs were in order, and changes were worse than predicting none. A melt compensates each charge and these cells don't, and the errors follow the defect's charge, by about 1 eV for each unit.", "definitions": "A level is the Fermi level at which two relaxed charges are equal in energy, whatever barrier lies between them. A vertical level keeps the atoms of its first charge, and has no attraction between electron and hole. Each method's edges are its own highest filled and lowest empty levels of the same cell with nothing added. They can be tail states, and they and the film's own traps can lie on the miscoordinated atoms that a fast quench leaves. U is the level at which a charge gains an electron less that at which it loses one. It is given only at sites where every carrier is on or beside the defect, and the spin on the Rh changes in both steps with no bond between anions made or broken, so its mean needn't be the difference of the mean levels. A carrier counts as spread if under about half of it lies in a sphere of 15 atoms' volume. So small a cell can't hold a shallow, hydrogen-like state. A state with no unpaired electron is spin-restricted. Each method has its own state of each charge, which is the lowest that it found, except that one with a spread carrier has to be 0.7 eV lower to count, and one with a carrier trapped elsewhere 0.5 eV. Charges that weren't tried can be lower, as the film itself can trap further carriers. A bond is any contact within 0.45 Å of the covalent radii's sum that no third atom bridges at over 80°. Formation energies have the Fermi level at the method's own valence edge, and exchange atoms with fcc Rh and ω-Zr. They leave out what the glass itself gained, where undoing the defect shows a gain. If the Rh held all the change, its formal valence would be the charge plus 4. An atom's spin or share is that in its Voronoi cell.", "charges_tried": ["+1", "0", "−1", "−2", "−3"], "site": "3 of 6", "place_angstrom": [3.44, 10.21, 9.93], "bonds_of_the_Zr_that_was_there_in_r2scan": "O at 2.06, O at 2.06, O at 2.07, O at 2.14, O at 2.15, O at 2.22, O at 2.31 Å", "the_host_cells_atoms_by_number_of_bonds_in_r2scan": {"O": {"2": 2, "3": 44, "4": 26}, "Zr": {"5": 1, "6": 14, "7": 17, "8": 4}}, "structure_before_relaxing_made_from_the_r2scan_host": {"lattice_angstrom": [[10.934, -0.122, 0.162], [-0.114, 11.28, 0.072], [0.161, 0.07, 10.862]], "positions_angstrom": {"O1": [3.13, 9.31, 3.2], "O2": [2.6, 5.38, 9.8], "O3": [5.47, 4.79, 5.38], "O4": [10.8, 6.61, 10.31], "O5": [4.55, 7.03, 3.26], "O6": [2.62, 10.76, 8.12], "O7": [4.6, 0.75, 9.43], "O8": [3.43, 4.46, 2.07], "O9": [6.38, 7.21, 7.99], "O10": [10.29, 1.44, 11.53], "O11": [7.09, 6.42, 3.68], "O12": [6.81, 1.28, 4.74], "O13": [9.45, -0.11, 6.65], "O14": [0.7, 9.49, 3.93], "O15": [7.52, 9.7, 7.96], "O16": [8.4, 7.69, 9.93], "O17": [2.09, 2.19, 8.44], "O18": [2.09, 0.56, 2.9], "O19": [9.95, 2.79, 7.47], "O20": [8.09, 10.7, 4.19], "O21": [4.83, 9.09, 8.9], "O22": [7.8, 10.85, 10.19], "O23": [1.36, 7.56, 6.01], "O24": [4.35, 2.72, 0.36], "O25": [3.5, 4.63, 7.32], "O26": [9.49, 7.07, 3.08], "O27": [10.01, 9.75, 10.71], "O28": [7.24, 2.45, 10.12], "O29": [2.85, 8.97, 0.73], "O30": [9.56, 6.37, 6.43], "O31": [8.59, 5.69, 1.14], "O32": [11.3, 3.45, 9.98], "O33": [6.01, 9.33, 2.89], "O34": [0.92, 5.54, 1.14], "O35": [10.4, 11.09, 2.65], "O36": [4.42, 11.37, 4.52], "O37": [10.81, 5.21, 4.39], "O38": [1.76, 3.09, 3.58], "O39": [4.76, 0.81, 1.92], "O40": [8.69, 3.93, 5.16], "O41": [4.44, 7.04, 6.27], "O42": [0.84, 10.7, 6.16], "O43": [-0.87, 3.77, 2.12], "O44": [10.79, 1.36, 4.8], "O45": [3.03, 5.32, 4.55], "O46": [4.48, 3.01, 3.83], "O47": [6.97, 3.86, 3.37], "O48": [7.43, 1.69, 7.17], "O49": [7.08, 4.29, 7.31], "O50": [3.61, 6.7, 0.73], "O51": [1.58, 7.08, 3.39], "O52": [0.49, 8.33, 1.2], "O53": [8.52, -2.15, 1.88], "O54": [2.6, 1.38, 5.91], "O55": [9.32, 8.7, 5.12], "O56": [7.27, 0.68, 1.59], "O57": [3.28, 9.25, 5.98], "O58": [-0.09, 0.63, 8.6], "O59": [2.0, -0.06, 10.96], "O60": [5.85, 5.12, 1.22], "O61": [8.75, 4.98, 9.45], "O62": [4.89, 2.57, 6.55], "O63": [2.16, 8.43, 9.18], "O64": [5.61, 5.13, 9.49], "O65": [1.75, 2.48, 11.95], "O66": [5.15, 10.12, 0.27], "O67": [11.18, 5.35, 8.0], "O68": [6.61, 9.12, 5.47], "O69": [5.36, 10.92, 7.0], "O70": [6.27, 7.72, 11.27], "O71": [10.48, 8.63, 8.12], "O72": [1.26, 3.57, 6.27], "Zr73": [6.75, 3.14, 5.47], "Zr74": [9.7, 6.71, 8.46], "Zr75": [10.09, 10.6, 4.74], "Zr76": [8.11, 3.04, 8.47], "Zr77": [9.52, 7.8, 0.93], "Zr78": [0.22, 1.96, 2.57], "Zr79": [1.01, 1.56, 10.16], "Zr80": [1.61, 5.07, 3.0], "Zr81": [6.15, 0.06, 3.25], "Zr82": [8.96, -0.27, 1.03], "Zr83": [0.53, 1.47, 6.7], "Zr84": [10.26, 4.59, 0.39], "Zr85": [1.49, 9.95, 1.99], "Zr86": [1.77, 4.26, 8.33], "Zr87": [3.31, 3.48, 5.48], "Zr88": [4.24, 4.82, 10.97], "Zr89": [5.41, 5.53, 7.36], "Zr90": [6.99, 5.89, -0.26], "Zr91": [7.69, 8.39, 3.82], "Zr92": [8.64, 5.02, 3.35], "Zr93": [4.13, 0.97, 7.46], "Zr94": [5.26, 5.06, 3.3], "Zr95": [5.36, 8.72, 6.94], "Zr96": [4.59, 8.38, 1.72], "Zr97": [3.38, 2.28, 2.22], "Zr98": [1.96, 7.23, 10.82], "Zr99": [10.34, 4.45, 6.24], "Zr100": [7.32, 11.15, 6.26], "Zr101": [2.62, 10.86, 4.73], "Zr102": [10.79, 7.36, 4.73], "Zr103": [9.37, 10.25, 8.75], "Zr104": [3.12, 7.51, 4.69], "Zr105": [1.57, 9.12, 7.35], "Zr106": [6.62, 9.15, 9.83], "Zr107": [5.93, 1.19, 10.98], "Rh108": [3.44, 10.21, 9.93]}}, "gap_in_hse06_ev": 5.15, "gap_in_r2scan_ev": 3.99, "levels": [{"charges": "+1/0", "above_valence_edge_in_hse06_ev": 1.03, "below_conduction_edge_in_hse06_ev": 4.12, "above_valence_edge_in_r2scan_ev": 0.64}, {"charges": "0/−1", "above_valence_edge_in_hse06_ev": 1.84, "below_conduction_edge_in_hse06_ev": 3.31, "above_valence_edge_in_r2scan_ev": 1.29}, {"charges": "−1/−2", "above_valence_edge_in_hse06_ev": 3.63, "below_conduction_edge_in_hse06_ev": 1.51, "above_valence_edge_in_r2scan_ev": 2.99}, {"charges": "−2/−3", "above_valence_edge_in_hse06_ev": 3.9, "below_conduction_edge_in_hse06_ev": 1.25, "above_valence_edge_in_r2scan_ev": 2.95}], "vertical_levels": [{"from_charge": "+1", "to_charge": "0", "above_valence_edge_in_hse06_ev": 1.82, "below_conduction_edge_in_hse06_ev": 3.32}, {"from_charge": "0", "to_charge": "+1", "above_valence_edge_in_hse06_ev": 0.27, "below_conduction_edge_in_hse06_ev": 4.87}, {"from_charge": "0", "to_charge": "−1", "above_valence_edge_in_hse06_ev": 2.75, "below_conduction_edge_in_hse06_ev": 2.4}, {"from_charge": "−1", "to_charge": "0", "above_valence_edge_in_hse06_ev": 0.96, "below_conduction_edge_in_hse06_ev": 4.18}, {"from_charge": "−1", "to_charge": "−2", "above_valence_edge_in_hse06_ev": 5.2, "below_conduction_edge_in_hse06_ev": -0.05, "notes_on_hse06": ["Here it lies within the conduction band."]}, {"from_charge": "−2", "to_charge": "−1", "above_valence_edge_in_hse06_ev": 1.54, "below_conduction_edge_in_hse06_ev": 3.61}, {"from_charge": "−2", "to_charge": "−3", "above_valence_edge_in_hse06_ev": 5.28, "below_conduction_edge_in_hse06_ev": -0.14, "notes_on_hse06": ["Here it lies within the conduction band."]}, {"from_charge": "−3", "to_charge": "−2", "above_valence_edge_in_hse06_ev": 2.52, "below_conduction_edge_in_hse06_ev": 2.63}], "u_by_charge_in_hse06_ev": {"0": 0.81, "−1": 1.8, "−2": 0.26}, "states_in_hse06": [{"charge": "+1", "unpaired_electrons": 2, "carriers": "on or beside the defect", "lowest_of_the_charges_tried_at_fermi_levels": "below 1.03 eV", "formation_energy_in_r2scan_ev": 8.85, "correction_included_in_hse06_ev": 0.04, "bonds_of_the_added_Rh": "O at 1.90, O at 1.93, O at 1.96, O at 1.96, O at 1.97, O at 1.98 Å", "atoms_with_most_spin": [{"atom": "Rh108", "spin": 1.11}, {"atom": "O21", "spin": 0.17, "from_the_added_atom_angstrom": 1.9, "bonds": "Rh at 1.90, Zr at 2.07, Zr at 2.19 Å"}, {"atom": "O59", "spin": 0.16, "from_the_added_atom_angstrom": 2.0, "bonds": "Rh at 1.97, Zr at 2.13, Zr at 2.25 Å"}, {"atom": "O6", "spin": 0.14, "from_the_added_atom_angstrom": 2.0, "bonds": "Rh at 1.96, Zr at 2.17, Zr at 2.23 Å"}], "other_minima": [{"uncorrected_energy_over_this_in_hse06_ev": 0.07, "unpaired_electrons": 0}, {"uncorrected_energy_over_this_in_hse06_ev": 0.29, "unpaired_electrons": 0}], "unpaired_electrons_tried_in_either_method": [0, 2, 4], "starts": {"HSE06": 7, "r²SCAN": 16}, "largest_force_ev_per_angstrom": 0.012, "relaxed_positions_of_atoms_that_moved_over_0.15_angstrom": {"O1": [3.1, 9.29, 3.02], "O6": [2.63, 10.64, 8.37], "O9": [6.17, 7.4, 8.11], "O21": [4.73, 9.28, 8.98], "O29": [2.86, 9.01, 0.43], "O59": [2.31, 0.05, 10.94], "O63": [2.09, 7.92, 8.88], "Zr95": [5.26, 8.82, 6.9], "Rh108": [3.65, 10.44, 10.03]}}, {"charge": "0", "unpaired_electrons": 1, "carriers": "on or beside the defect", "lowest_of_the_charges_tried_at_fermi_levels": "above 1.03 eV and below 1.84 eV", "formation_energy_in_r2scan_ev": 9.49, "bonds_of_the_added_Rh": "O at 1.98, O at 1.98, O at 1.99, O at 1.99, O at 2.00, O at 2.02 Å", "atoms_with_most_spin": [{"atom": "Rh108", "spin": 0.66}, {"atom": "O6", "spin": 0.11, "from_the_added_atom_angstrom": 2.0, "bonds": "Rh at 1.99, Zr at 2.14, Zr at 2.21 Å"}, {"atom": "O66", "spin": 0.1, "from_the_added_atom_angstrom": 2.0, "bonds": "Rh at 1.98, Zr at 2.25, Zr at 2.33, Zr at 2.37 Å"}], "unpaired_electrons_tried_in_either_method": [1, 3, 5], "starts": {"HSE06": 1, "r²SCAN": 11}, "largest_force_ev_per_angstrom": 0.035, "relaxed_positions_of_atoms_that_moved_over_0.15_angstrom": {"O1": [3.1, 9.3, 3.01], "O6": [2.63, 10.65, 8.35], "O7": [4.77, 0.82, 9.34], "O9": [6.23, 7.35, 8.07], "O21": [4.79, 9.27, 8.95], "O29": [2.83, 8.98, 0.43], "O59": [2.28, 0.08, 10.97], "O63": [2.07, 7.9, 8.88], "Rh108": [3.65, 10.46, 10.04]}}, {"charge": "−1", "unpaired_electrons": 0, "carriers": "on or beside the defect", "lowest_of_the_charges_tried_at_fermi_levels": "above 1.84 eV and below 3.63 eV", "formation_energy_in_r2scan_ev": 10.78, "correction_included_in_hse06_ev": 0.12, "bonds_of_the_added_Rh": "O at 1.97, O at 2.04, O at 2.04, O at 2.05, O at 2.07, O at 2.12 Å", "other_minima": [{"uncorrected_energy_over_this_in_hse06_ev": 0.91, "unpaired_electrons": 2}], "unpaired_electrons_tried_in_either_method": [0, 2, 4], "starts": {"HSE06": 2, "r²SCAN": 14}, "largest_force_ev_per_angstrom": 0.049, "relaxed_positions_of_atoms_that_moved_over_0.15_angstrom": {"O1": [3.11, 9.32, 2.98], "O6": [2.55, 10.67, 8.29], "O7": [4.86, 0.83, 9.3], "O9": [6.25, 7.3, 8.05], "O21": [4.86, 9.27, 8.95], "O29": [2.82, 8.98, 0.4], "O36": [4.34, 11.3, 4.41], "O59": [2.24, 0.11, 11.01], "O63": [2.08, 7.88, 8.85], "Zr85": [1.57, 9.98, 1.81], "Rh108": [3.71, 10.48, 10.0]}}, {"charge": "−2", "unpaired_electrons": 1, "carriers": "on or beside the defect", "lowest_of_the_charges_tried_at_fermi_levels": "above 3.63 eV and below 3.90 eV", "formation_energy_in_r2scan_ev": 13.77, "correction_included_in_hse06_ev": 0.37, "bonds_of_the_added_Rh": "O at 2.02, O at 2.02, O at 2.10, O at 2.11, O at 2.36 Å", "atoms_with_most_spin": [{"atom": "Rh108", "spin": 0.83}, {"atom": "O63", "spin": 0.1, "from_the_added_atom_angstrom": 2.4, "bonds": "Zr at 2.00, Zr at 2.01, Rh at 2.36 Å"}], "other_minima": [{"uncorrected_energy_over_this_in_hse06_ev": 0.11, "unpaired_electrons": 1}, {"uncorrected_energy_over_this_in_hse06_ev": 0.58, "unpaired_electrons": 3}], "unpaired_electrons_tried_in_either_method": [1, 3], "starts": {"HSE06": 3, "r²SCAN": 19}, "largest_force_ev_per_angstrom": 0.027, "relaxed_positions_of_atoms_that_moved_over_0.15_angstrom": {"O6": [2.56, 10.81, 7.98], "O7": [4.95, 0.94, 9.35], "O59": [1.77, -0.17, 10.93], "O63": [2.06, 8.07, 8.98], "O66": [5.44, 10.16, 0.46], "Rh108": [3.03, 10.06, 9.8]}}, {"charge": "−3", "unpaired_electrons": 0, "carriers": "on or beside the defect", "lowest_of_the_charges_tried_at_fermi_levels": "above 3.90 eV", "formation_energy_in_r2scan_ev": 16.72, "correction_included_in_hse06_ev": 0.78, "bonds_of_the_added_Rh": "O at 2.02, O at 2.02, O at 2.09, O at 2.13 Å", "other_minima": [{"uncorrected_energy_over_this_in_hse06_ev": 0.28, "unpaired_electrons": 2}, {"uncorrected_energy_over_this_in_hse06_ev": 0.42, "unpaired_electrons": 0}], "unpaired_electrons_tried_in_either_method": [0, 2, 4], "starts": {"HSE06": 3, "r²SCAN": 14}, "largest_force_ev_per_angstrom": 0.036, "relaxed_positions_of_atoms_that_moved_over_0.15_angstrom": {"O2": [2.64, 5.2, 9.88], "O6": [2.51, 10.87, 7.98], "O7": [5.11, 1.04, 9.28], "O21": [4.69, 9.22, 8.94], "O28": [7.42, 2.53, 10.2], "O59": [1.68, -0.19, 10.96], "O63": [2.05, 7.61, 8.73], "O66": [5.44, 10.18, 0.45], "Zr93": [4.14, 0.94, 7.62], "Zr98": [2.02, 7.28, 10.69], "Zr105": [1.64, 9.08, 7.49], "Zr106": [6.48, 9.28, 9.85], "Rh108": [2.95, 10.11, 9.8]}}]}